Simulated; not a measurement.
{"formula": "C10H14CuN2O6Se", "space_group": "P-1", "property": "Bader charges", "method": {"name": "r²SCAN+rVV10, with Bader's analysis of the density", "program": "our DFT code", "known_error": "In our tests on over 100 crystals, our DFT code's and VASP's mean charges of an element differed by 0.01 e in the median, and by about 0.3 e at most, in perchlorates, where our DFT code's match a calculation with all the electrons."}, "notes": ["Sites are numbered by element in the order of the structure's list, and are given only where an element's atoms differ by 0.05 e or more.", "A Bader charge is not an oxidation state: in a salt it's usually smaller, and in an alloy it also counts how the atoms share the space.", "Our own script averages the atoms' charges, and gives any maximum of the density on a bond between two like atoms of a non-metal or metalloid to those atoms.", "The remaining notes are on the crystal's structure and ground state.", "r²SCAN binds monovalent Cu in oxides too weakly against divalent Cu and the metal, by about 0.1 eV for each Cu atom in our test against measurement. So it makes Cu₂O unstable against CuO and Cu, though the real one is stable.", "Without a U, the gap in r²SCAN+rVV10 of a compound with moments on an open d shell can be several times too narrow.", "r²SCAN+rVV10 can choose the wrong magnetic order, or give one to a crystal that really has none."], "structure": {"cell": {"a": 7.731, "b": 8.586, "c": 10.277, "alpha": 72.36, "beta": 88.59, "gamma": 76.33}, "sites": [["N", "2i", 0.0507, 0.1885, 0.0615], ["N", "2i", 0.2884, 0.9116, 0.1712], ["H", "2i", 0.0383, 0.5882, 0.3246], ["H", "2i", 0.1406, 0.6207, 0.9045], ["H", "2i", 0.1866, 0.1387, 0.7591], ["H", "2i", 0.2054, 0.4627, 0.1548], ["H", "2i", 0.3027, 0.0042, 0.5573], ["H", "2i", 0.3398, 0.2673, 0.3283], ["H", "2i", 0.3323, 0.4525, 0.4813], ["H", "2i", 0.3608, 0.9061, 0.848], ["H", "2i", 0.3819, 0.1562, 0.5564], ["H", "2i", 0.3875, 0.4415, 0.7709], ["H", "2i", 0.4127, 0.7386, 0.3477], ["H", "2i", 0.4469, 0.0995, 0.3127], ["H", "2i", 0.4168, 0.3523, 0.0305], ["H", "2i", 0.5189, 0.3713, 0.4346], ["Cu", "2i", 0.1232, 0.0659, 0.2578], ["C", "2i", 0.0139, 0.6519, 0.2158], ["C", "2i", 0.0719, 0.6665, 0.9838], ["C", "2i", 0.1074, 0.5818, 0.1221], ["C", "2i", 0.1111, 0.1953, 0.8307], ["C", "2i", 0.1413, 0.1188, 0.9711], ["C", "2i", 0.273, 0.9604, 0.0334], ["C", "2i", 0.3767, 0.8661, 0.9585], ["C", "2i", 0.4074, 0.7707, 0.2374], ["C", "2i", 0.4829, 0.3291, 0.8305], ["C", "2i", 0.5006, 0.7199, 0.0279], ["O", "2i", 0.0832, 0.7931, 0.6916], ["O", "2i", 0.1933, 0.927, 0.4463], ["O", "2i", 0.2645, 0.5983, 0.5609], ["O", "2i", 0.3442, 0.1944, 0.2705], ["O", "2i", 0.3629, 0.0491, 0.6158], ["O", "2i", 0.3943, 0.3613, 0.4445], ["Se", "2i", 0.0927, 0.7682, 0.5329]], "relaxed_in": "r²SCAN+rVV10", "starting_structure": "a measured one from the Crystallography Open Database"}, "values": {"mean_charges_e": {"N": -1.32, "H": 0.34, "Cu": 1.19, "C": 0.19, "O": -1.21, "Se": 2.02}, "charges_of_unlike_sites_e": {"H1": 0.08, "H2": 0.13, "H3": 0.15, "H4": 0.11, "H5": 0.63, "H6": 0.63, "H7": 0.64, "H8": 0.13, "H9": 0.62, "H10": 0.13, "H11": 0.13, "H12": 0.63, "H13": 0.09, "H14": 0.63, "C1": -0.02, "C2": 0.53, "C3": -0.02, "C4": -0.03, "C5": 0.51, "C6": 0.51, "C7": -0.01, "C8": 0.53, "C9": -0.02, "C10": -0.03, "O1": -1.11, "O2": -1.14, "O3": -1.17, "O4": -1.27, "O5": -1.26, "O6": -1.28}, "mean_basin_volumes_Å3": {"N": 12.3, "H": 4.0, "Cu": 10.9, "C": 10.1, "O": 16.9, "Se": 17.9}}, "ground_state": {"method": "r²SCAN+rVV10", "program": "our DFT code", "energy_above_hull_meV_per_atom": 225, "magnetic_order": "antiferromagnetic"}, "notes_on_the_results": {"notes": ["The remaining notes are on the crystal's structure and ground state.", "Its volume ends 7% smaller than in the measured structure from which it began. The calculation leaves out thermal and zero-point expansion."]}, "run_times": {"this_property": ["Our DFT code, r²SCAN+rVV10 single point with Bader charges (68 atoms, 72 k-points, spin-polarised): 5.2 min on 16 vCPUs (Intel Xeon)."]}}